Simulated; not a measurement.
{"formula": "WBe12", "space_group": "I4/mmm", "property": "electric field gradients and quadrupole couplings", "method": {"name": "r²SCAN", "program": "dft", "known_error": "In our tests on 74 crystals, 83 quadrupole couplings of various elements lay typically 10% from the measured ones, and within 25% four times in five, though small ones can be far off."}, "notes": ["The gradients are for atoms at rest. Vzz is the tensor's principal value of largest size. A coupling is the size of eQVzz/h, for the isotope's tabulated quadrupole moment Q (Stone, IAEA, INDC(NDS)-0833, 2021). A site's number counts its element's sites in the structure's order.", "Spin–orbit coupling is left out, which can move the gradients at and beside W. In our tests it moved some heavy elements' by next to nothing, and Bi's in Bi₂Se₃ by over half.", "We haven't compared a gradient at W with measurement, so the known error doesn't cover it."], "caution": "Some of these results are doubtful; see the notes after them.", "values": {"sites": {"W": {"Vzz_1e21_V_per_m2": -19.8, "asymmetry": 0.0}, "Be1": {"Vzz_1e21_V_per_m2": -0.14, "asymmetry": 0.57, "Vzz_axis": "at 27° to its shortest bond (to Be)", "isotope": "9Be", "quadrupole_coupling_size_MHz": 0.183, "highest_NQR_line_MHz": 0.096}, "Be2": {"Vzz_1e21_V_per_m2": 0.31, "asymmetry": 0.28, "Vzz_axis": "along c", "isotope": "9Be", "quadrupole_coupling_size_MHz": 0.392, "highest_NQR_line_MHz": 0.198}, "Be3": {"Vzz_1e21_V_per_m2": 0.19, "asymmetry": 0.49, "Vzz_axis": "at right angles to c", "isotope": "9Be", "quadrupole_coupling_size_MHz": 0.242, "highest_NQR_line_MHz": 0.126}}}, "structure": {"cell": {"a": 7.197, "c": 4.193}, "sites": [["W", "2a", 0, 0, 0], ["Be", "8f", 0.25, 0.25, 0.25], ["Be", "8i", 0.3508, 0, 0], ["Be", "8j", 0.2897, 0.5, 0]], "relaxed_in": "r²SCAN", "starting_structure": "a calculated one from the Materials Project"}, "ground_state": {"method": "r²SCAN", "program": "dft", "energy_above_hull_meV_per_atom": 0, "magnetic_order": "none"}, "notes_on_the_results": {"notes": ["At W, a coarser mesh of k-points may change the gradient by up to a quarter, or by 0.04 × 10²¹ V/m² where it is small."]}, "run_times": {"this_property": ["r²SCAN single point with electric field gradients (13 atoms, 2,048 k-points): 6 s on 16 vCPUs (AMD EPYC).", "r²SCAN single point with electric field gradients (13 atoms, 864 k-points): 7 s on 4 vCPUs (AMD EPYC).", "Together these used 2.1 vCPU-minutes."]}}